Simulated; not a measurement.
{"film": "amorphous In–Zn oxide (In:Zn = 5:1)", "defect": "one added H", "method": "Plane-wave PAW DFT in VASP 6.6.1, with the potentials In_d, Ga_d_GW, Zn, O and H, at 450 eV, in a periodic amorphous cell of about 72 metal atoms, made self-consistent at the one k-point (¼, ¼, ¼). Each run begins with a rough one in PBEsol, which in a charged cell gives a BRMIX warning, as it starts from neutral atoms. Every run is a single point at a structure that r²SCAN relaxed in our DFT code, in a cell that a learned potential had quenched. A defect's structure is a minimum from a search about one site. It needn't be the lowest there, nor its charge the stable one. The cell has one defect for about 100 O, and a uniform background cancels any charge. Its O are matched to the perfect film's by the least movement, which also names any vacant site, and a distance from the defect is from the nearest of that site and its H. r²SCAN and LAK are meta-GGAs, and HSE06 is a screened hybrid. A shift is a core electron's binding energy, as XPS sees it, less its element's mean in the perfect cell. An initial-state shift has no hole, and is that of the depth of r²SCAN's 1s level, for the metals too. A shift with the hole comes from the cost in total energy of taking an electron from one atom's O 1s, In 3d, Ga 2p or Zn 2p shell and out of the cell, while the valence electrons relax, without spin, and the atoms and the other core electrons are held. That cost less the 1s level's depth is set against its mean over eight O, or two atoms of that metal, drawn at random from the perfect cell, and the difference is added to the initial-state shift. A defect's cell is aligned with the perfect one on the levels of the half of the atoms that lie furthest from the defect. The atoms described are any hydroxyl's O, the nearest metal to any H on metal and, where electrons are trapped, the nearby metal or pair of metals whose spheres gain most s electrons in r²SCAN. Beside an H, those must also match the metals that hold the electrons in our DFT code. If that leaves no O or no metal, the most changed one is added, which is that within 4 Å whose 1s level the defect moves most, up or down. In, Ga and Zn count as bonded to O within 2.65, 2.35 and 2.5 Å, and to H within 2.45, 2.2 and 2.25, and H to O within 1.3.", "film's_making": "The film is modelled by 7 cubic, periodic and stoichiometric cells of 174 atoms, with no surface and no hydrogen of their own. A learned potential cooled each from a melt, at 30 K/ps from 1,900 to 700 K, at no pressure. Most compositions were cooled more slowly, but those like this one then tend to crystallise. 1 more of this film's cells was dropped for beginning to crystallise. r²SCAN relaxed the cells to zero pressure, though a cube keeps a shear stress of about 1 GPa, and aged them: it put a vacancy (neutral, and +2) or a proton at each O, or a hydride beside each metal atom, relaxed, undid that and relaxed again, and kept any form that was over 0.04 eV lower with no O–O or metal–metal bond. A wider search can still find lower ones. A sputtered or ALD film isn't made so, and its structure may differ.", "known_errors": "An initial-state shift can have the wrong sign beside a defect: in our first 450 or so defects, r²SCAN's hole added 0.4 to 1.0 eV at a hydroxyl, and took 0.3 to 1.0 eV from a metal with trapped electrons, 0.2 ± 0.1 from a hydride's metal and 0.1 ± 0.2 from an O beside a vacancy. Beside a charged defect that was alone, with no free carriers, the shifts would be roughly 0.2 eV higher for each positive charge and lower for each negative one, which can be 100% of them, and that isn't added. The few drawn atoms leave the zero of the shifts with a hole unsure by about 0.04 eV, or 8% of a shift of 0.5 eV. In five defects' cells, a cutoff of 600 eV or four k-points moved r²SCAN's shifts by at most 0.01 eV, or 2% of their mean size. Between gases, such shifts were within about 5% of those of PySCF with all electrons, though each metal had only two or three gases. No larger cell was tried, and no second code has repeated a film.", "lab_check": "Against hydroxyls' measured O 1s shifts in eight crystalline hydroxides and oxyhydroxides, r²SCAN's were 14% (0.16 eV) off on average, mostly too small, which passes our bar of 25%. LAK's and HSE06's were 12% off. In amorphous InGaZnO₄, ZnGa₂O₄ and ZnAl₂O₄, seven separations of O 1s from a metal's line, less the same in that metal's own oxide, were 92% (0.23 eV) off in r²SCAN, which misses that bar, though the sources themselves scatter by 0.1 to 0.3 eV. The shifts of metal–metal bonds in GaSe and InSe had the right sign and were 33% too small, but are too few for a test. No shift at a vacancy or a hydride was checked.", "series": "XPS shifts: added H atoms in amorphous In–Zn oxide (In:Zn = 5:1)", "cell": {"name": "cell 5, site 153", "atoms_with_no_defect": "In60 Zn12 O102", "side_Å": 13.24, "film's_density_g/cm³": 6.63}, "charge": "−1", "hydrogen_is": "H on metal", "atoms_within_4_Å_of_the_defect_or_described_below,_by_their_numbers_in_this_cell,_xyz_in_Å": "H 174: 0.00 0.00 0.00; In 1: 1.01 -1.26 -0.95; In 53: -0.76 -1.05 1.52; Zn 61: 1.93 0.79 1.66; O 117: 2.65 -0.43 0.23; O 109: 0.08 -2.68 0.41; O 142: -1.18 0.84 2.33; O 126: -2.62 -0.88 0.37; O 164: 1.63 1.65 -1.79; O 173: 0.66 -0.70 -2.91; O 93: 1.20 2.66 1.18; O 146: 1.10 -0.64 2.92; In 18: -3.04 1.01 -0.26; O 72: -1.94 2.65 -0.05; O 153: -1.78 -2.04 -1.91; In 30: -0.82 2.86 1.73; O 128: -1.88 1.23 -2.64; Zn 66: -0.30 2.34 -2.69; In 29: -1.38 -0.68 -3.51; In 7: 1.57 3.48 -0.77; O 157: 1.27 -3.19 -1.99", "about_this_form": ["This form came from a search for H on metal, which usually isn't the lowest at this charge: in r²SCAN a hydroxyl beside a metal–metal bond is often lower."], "atoms": [{"line": "O 1s of atom 142", "is": "the most changed O within 4 Å", "neighbours_(and_how_many_O_each_metal_has)": "In at 2.08 Å (6 O), In at 2.10 Å (5 O), In at 2.14 Å (6 O)", "from_the_defect_Å": 2.75, "in_the_perfect_film": "Zn at 2.04 Å (4 O), In at 2.11 Å (5 O), In at 2.16 Å (6 O), In at 2.20 Å (6 O)", "moved_from_there_Å": 1.06, "initial-state_shift_in_r²SCAN_eV": -0.45, "of_which_the_change_from_the_perfect_film_eV": -0.65, "shift_with_the_hole_eV": {"r²SCAN": -0.47, "LAK": -0.47, "HSE06": -0.48}}, {"line": "In 3d of atom 1", "is": "the nearest metal to an H on metal", "neighbours": "O at 2.07, 2.17, 2.19 and 2.20 Å; H at 1.87 Å; nearest metal In at 3.04 Å", "from_the_defect_Å": 1.87, "in_the_perfect_film": "O at 2.06, 2.09, 2.12 and 2.14 Å; nearest metal In at 3.24 Å", "moved_from_there_Å": 0.36, "initial-state_shift_in_r²SCAN_eV": 0.41, "of_which_the_change_from_the_perfect_film_eV": -0.3, "shift_with_the_hole_eV": {"r²SCAN": 0.26, "LAK": 0.25, "HSE06": 0.26}}], "other_atoms_within_4_Å": {"columns": "the atom (and its neighbours), its distance from the defect in Å, its initial-state shift in r²SCAN, and the change in that from the perfect film, in eV", "rows": ["In 53 (5 O and 1 H, was 5 O) 1.99 -0.11 -0.01", "Zn 61 (4 O) 2.66 0.52 0.08", "O 117 (In3Zn) 2.69 0.66 -0.25", "O 109 (In3Zn) 2.72 -0.06 -0.39", "O 126 (In4, was In3) 2.79 -0.06 0.11", "O 164 (In3Zn) 2.93 -0.54 -0.09", "O 173 (In4) 3.07 -0.09 -0.10", "O 93 (In3Zn) 3.15 0.10 0.25", "O 146 (In3Zn, was In3) 3.18 0.41 0.62", "In 18 (5 O) 3.22 -0.14 -0.03", "O 72 (In3) 3.28 -0.09 0.12", "O 153 (In3) 3.32 -0.59 -0.17", "In 30 (6 O) 3.44 -0.17 -0.06", "O 128 (In3Zn) 3.46 0.23 -0.16", "Zn 66 (4 O) 3.58 0.32 -0.02", "In 29 (6 O) 3.83 -0.42 -0.15", "In 7 (6 O) 3.89 -0.24 0.17", "O 157 (In4) 3.97 0.03 -0.15"]}, "initial-state_shifts_in_r²SCAN_of_the_cell's_102_O": {"mean_change_from_the_perfect_film_of_the_12_within_4_Å_eV": -0.07, "greatest_eV": {"here": 0.66, "at_the_same_sites_in_the_perfect_film": 0.91}, "number_over_+0.8_eV": {"here": 0, "at_the_same_sites_in_the_perfect_film": 1}}, "rough_addition_to_the_shifts_beside_the_defect_if_it_were_alone,_with_no_background_or_free_carriers,_as_a_point_charge_in_the_film's_calculated_static_permittivity_eV": -0.16, "mean_seconds_for_one_hole_on_16_vCPUs,_with_the_last_two_starting_from_r²SCAN's_orbitals": {"the start in PBEsol": 272, "r²SCAN": 412, "LAK": 615, "HSE06": 2698}, "run_times": ["r²SCAN ground state, with core levels and field gradients, in VASP, 2 runs (174 to 175 atoms): 410 to 475 s each on 16 vCPUs (AMD EPYC, Intel Xeon).", "single points with a core hole in r²SCAN, then LAK, then HSE06, in VASP, 2 runs (175 atoms): 3,176 to 4,821 s each on 16 vCPUs (AMD EPYC).", "LAK ground state, with core levels and field gradients, in VASP (175 atoms): 808 s on 16 vCPUs (AMD EPYC).", "HSE06 ground state, with core levels and field gradients, in VASP (175 atoms): 3,023 s on 16 vCPUs (AMD EPYC)."]}